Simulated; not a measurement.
{"property": "segregation of a dopant, solute or vacancy to a planar fault", "host": "Ru", "host_structure": "hcp", "fault": "I2 stacking fault on (0 0 0 1)", "guest": "Sn on a site of Ru", "series": ["Guests on sites of Ru at the I2 stacking fault on (0 0 0 1) in hcp Ru"], "definition": "A segregation energy is that of the cell with the guest at a site, less that with it at the reference, 11.8 Å from the fault's middle. A negative one means that the fault binds the guest.", "method": "r²SCAN, with plane waves and PAW, in a fixed periodic cell of 144 sites, in which the faults lie 26 Å apart and the guest 9.4 Å from its images. The learned potential PET-MAD, which knows no charge, relaxed 15 starts, with the guest or its neighbours pushed off each site. r²SCAN relaxed every atom, from each ideal site, keeping each start's symmetry. The plane waves faded out smoothly about a cutoff of 450 eV, with Gaussian smearing of 0.2 eV, and energies are taken to zero width. It was relaxed on 4×4×1 k-points, and its energy is on 7×7×2. The DFT code's search for lower electronic states ran on each final structure, on the coarser mesh, and included magnetic ones. PBEsol and RPBE repeated the main sites as single points on r²SCAN's structures, at 360 and 360 eV. The structures were scaled by 0.996 for PBEsol and 1.011 for RPBE, which brings the pure host to that functional's own volume. There is no spin–orbit coupling, and no vibration or temperature. Neighbours are listed out to 3.22 Å, or to 1.22 times the nearest one's distance if that is more.", "known_errors": "No segregation energy has been checked directly. The changes that they imply in an intrinsic fault's energy missed their check against four measured alloys of Cu and Ag, with 5 to 10% of solute: all fell, as measured, but the median error was 75% (8 mJ/m²), and the three of Cu fell too far. Wider or longer cells, or denser k-meshes, moved the energies of ten substitutional solutes in nonmagnetic elemental metals by 0.005 eV (5%) on average, and at most by 0.02. Larger cells weren't tried in compounds. A search with three times the starts and no symmetry changed one of 13 cases drawn at random, none of them an interstitial, by over 0.01 eV. That was Ni in TiN, by 0.06, which can leave its site in several directions. A metal's expansion is an estimate, corrected by the finer mesh's stress and a guessed stiffness, and can differ by 0.05 Å from its relaxed structure's.", "doubts": ["Some of these results are doubtful; see the notes after them."], "segregation_energy_on_the_site_nearest_the_fault's_middle_eV": {"r2SCAN": -0.83, "PBEsol": -0.796, "RPBE": -0.768}, "agreement": "The methods agree on the sign. They span 0.062, or 8% of their mean size.", "sites": [{"height_ang": -1.11, "segregation_energy_eV": {"r2SCAN": -0.83, "PBEsol": -0.796, "RPBE": -0.768}, "r2SCAN": {"without_the_guest": {"stacking": "cubic", "neighbours_ang": "3 Ru at 2.643, 6 Ru at 2.704, 3 Ru at 2.720", "bader_charge_e": -0.01}, "neighbours_ang": "5 Ru at 2.758, 1 Ru at 2.765, 4 Ru at 2.803, 2 Ru at 2.807", "move_off_the_site_ang": 0.07, "bader_charge_e": 0.56, "segregation_on_the_coarser_mesh_eV": -0.797}}, {"height_ang": -3.25, "segregation_energy_eV": {"r2SCAN": -0.224, "PBEsol": -0.212, "RPBE": -0.205}, "r2SCAN": {"without_the_guest": {"stacking": "hexagonal", "neighbours_ang": "3 Ru at 2.627, 3 Ru at 2.643, 6 Ru at 2.704", "bader_charge_e": 0.01}, "neighbours_ang": "1 Ru at 2.729, 2 Ru at 2.734, 3 Ru at 2.748, 6 Ru at 2.754", "move_off_the_site_ang": 0.06, "bader_charge_e": 0.62, "segregation_on_the_coarser_mesh_eV": -0.227}}, {"height_ang": -5.36, "segregation_energy_eV": {"r2SCAN": 0.09}, "r2SCAN": {"without_the_guest": {"stacking": "hexagonal", "neighbours_ang": "3 Ru at 2.627, 3 Ru at 2.648, 6 Ru at 2.704", "bader_charge_e": 0.0}, "neighbours_ang": "6 Ru at 2.714, 6 Ru at 2.760", "move_off_the_site_ang": 0.02, "bader_charge_e": 0.64, "segregation_on_the_coarser_mesh_eV": 0.081}}, {"height_ang": -9.63, "segregation_energy_eV": {"r2SCAN": -0.045}, "r2SCAN": {"without_the_guest": {"stacking": "hexagonal", "neighbours_ang": "6 Ru at 2.643, 6 Ru at 2.704", "bader_charge_e": 0.0}, "neighbours_ang": "6 Ru at 2.723, 6 Ru at 2.760", "move_off_the_site_ang": 0.01, "bader_charge_e": 0.62, "segregation_on_the_coarser_mesh_eV": -0.045}}, {"height_ang": -11.76, "role": "the reference", "stands_at_eV": 0.0, "r2SCAN": {"without_the_guest": {"stacking": "hexagonal", "neighbours_ang": "6 Ru at 2.641, 6 Ru at 2.704", "bader_charge_e": 0.0}, "neighbours_ang": "4 Ru at 2.719, 2 Ru at 2.724, 6 Ru at 2.759", "move_off_the_site_ang": 0.01, "bader_charge_e": 0.63}}], "change_in_the_fault's_energy_for_each_percent_of_those_sites_mJ_per_m2": {"about": "It's an estimate for dilute guests spread at random, with no segregation. One part sums the energies on the 6 atomic planes of Ru nearest the fault, and is uncertain by about 6.8, from the reference alone. The other is from the fault's own stress, as each per cent changes the lattice by +0.147%, taken as alike along all axes.", "r2SCAN": -43.6, "its_parts": {"from_the_sites": -48.8, "from_the_lattice": 5.1}}, "relaxation_volume_at_the_reference_from_the_cell's_pressure_r2SCAN_ang3": 6.0, "clean_fault_r2SCAN": {"energy_mJ_per_m2": 661, "expansion_along_the_normal_ang": 0.08, "volume_for_each_site_ang3": 13.54}, "perfect_crystal_r2SCAN": {"space_group": "P6_3/mmc (194)", "unstrained_cell_to_which_the_indices_refer": {"a_ang": 2.704, "b_ang": 2.704, "c_ang": 4.263, "alpha": 90.0, "beta": 90.0, "gamma": 120.0}, "bulk_modulus_at_fixed_shape_and_sites_GPa": 338}, "structures_r2SCAN": {"about": "The atoms are those nearest the guest, in Å from it, with z along the fault's normal.", "cell_ang": [[8.113, -4.684, 0.0], [0.0, 9.368, 0.0], [-1.352, -0.781, 25.654]], "at_a_height_of_-1.11_ang": ["Sn 0.000 0.000 0.000", "Ru 0.011 -1.625 2.227", "Ru -1.402 0.822 2.227", "Ru -1.366 -0.789 -2.262", "Ru 0.005 1.584 -2.260", "Ru 1.374 -0.788 -2.260", "Ru 1.421 0.821 2.225", "Ru 1.389 2.432 -0.062", "Ru 2.800 -0.013 -0.062", "Ru 1.409 -2.425 -0.063", "Ru -1.395 2.432 -0.063", "Ru -1.414 -2.424 -0.063", "Ru -2.806 -0.013 -0.063", "Ru -2.677 -1.545 2.149", "Ru 2.698 -1.547 2.147", "Ru 0.009 3.110 2.147", "Ru 0.006 -3.107 -2.205", "Ru -2.688 1.558 -2.205", "Ru 2.700 1.559 -2.207", "Ru 0.004 0.002 -4.332", "Ru -1.353 -0.781 4.302", "Ru 0.004 1.568 4.302", "Ru 1.359 -0.780 4.302", "Ru -1.318 -3.881 2.165", "Ru -4.020 0.799 2.165", "Ru 1.342 -3.884 2.162", "Ru -2.693 3.104 2.162", "Ru 4.052 2.340 -0.082", "Ru -0.003 4.681 -0.081", "Ru 4.053 -2.343 -0.081"], "at_the_reference": ["Sn 0.000 0.000 0.000", "Ru 1.382 0.798 2.199", "Ru 0.001 -1.595 2.201", "Ru -1.381 0.799 2.201", "Ru 1.378 0.795 -2.207", "Ru -0.002 -1.594 -2.208", "Ru -1.382 0.795 -2.208", "Ru -1.386 -2.384 -0.005", "Ru -2.757 -0.009 -0.005", "Ru 1.390 -2.384 -0.005", "Ru -1.370 2.396 -0.005", "Ru 1.373 2.396 -0.005", "Ru 2.761 -0.009 -0.005", "Ru -2.706 -1.562 2.131", "Ru 2.704 -1.562 2.131", "Ru -0.001 3.123 2.131", "Ru 2.700 -1.564 -2.141", "Ru -0.004 3.120 -2.141", "Ru -2.708 -1.563 -2.141", "Ru 0.001 0.001 4.259", "Ru -0.003 -0.002 -4.265", "Ru -1.350 -3.906 2.138", "Ru -4.058 0.784 2.138", "Ru 1.351 -3.907 2.139", "Ru -2.708 3.123 2.139", "Ru 2.704 3.122 -2.148", "Ru 4.056 0.780 -2.148", "Ru 1.349 -3.909 -2.148", "Ru -2.711 3.123 -2.148", "Ru 0.002 -4.680 -0.005"]}, "notes_on_the_results": {"doubts": ["The two farthest sites differ by 0.045 eV, or 5% of the largest energy near the fault, so the reference is that uncertain."]}, "run_times": ["r²SCAN relaxation of the perfect crystal, in the DFT code (2 atoms): 19 s on 8 vCPUs (AMD EPYC).", "r²SCAN relaxation of a fault, with single points of it and of the perfect crystal, in the DFT code (12 atoms): 246 s on 16 vCPUs (AMD EPYC).", "a search of a guest's sites and forms on the learned potential PET-MAD (144 atoms): 45 s on 16 vCPUs (Intel Xeon).", "r²SCAN runs of the wide cell without a guest, in the DFT code, 2 runs (144 atoms): 160 to 395 s each on 16 vCPUs (AMD EPYC).", "r²SCAN relaxation and single point of a guest at one site, in the DFT code, 5 runs (144 atoms): 2,045 to 2,186 s each on 16 vCPUs (AMD EPYC).", "PBEsol search for the perfect crystal's volume, in the DFT code (2 atoms): 7 s on 8 vCPUs (AMD EPYC).", "PBEsol single points on r²SCAN's structures, in the DFT code, 3 runs (144 atoms): 662 to 730 s each on 16 vCPUs (AMD EPYC).", "RPBE search for the perfect crystal's volume, in the DFT code (2 atoms): 9 s on 8 vCPUs (AMD EPYC).", "RPBE single points on r²SCAN's structures, in the DFT code, 3 runs (144 atoms): 827 to 841 s each on 16 vCPUs (AMD EPYC)."]}